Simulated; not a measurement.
{"formula": "Ca2Ni3Cu", "space_group": "R-3m", "property": "relaxed structure and formation energy", "method": {"name": "r²SCAN", "program": "dft", "known_error": "On alloys and other crystals with few anions or none in our tests, it missed measured formation enthalpies by 0.05 eV per atom and volumes by 1.5% on average. Its competing phases and elements may have used any of our builds. Put on one zero, their energies agreed within 0.13 meV per atom in nine of ten, but about one magnetic run in fifty ended in another state."}, "notes": ["A learned potential took the relaxation's first steps, and DFT finished it. No distortion of lower symmetry was looked for, except any that an order of spins or orbitals brings, so the crystal may be unstable against one.", "The hull is built from a list of measured and predicted phases of these elements, in the same method. Most of those were relaxed by a learned potential and then loosely by DFT, which in a few left the potential's cell as it was.", "In our tests the cohesive energies of 22 transition metals missed by 0.4 eV per atom on average, and a compound carries its elements' errors in proportion.", "The states at the Fermi level are averaged over about 0.1 eV.", "The formation energy is relative to fcc Ca, ferromagnetic fcc Ni and fcc Cu.", "Our list of phases has no other structure of this formula, so none was compared."], "structure": {"cell": {"a": 5.086, "c": 12.388}, "sites": [["Ca", "6c", 0, 0, 0.376], ["Ni", "9d", 0.5, 0, 0.5], ["Cu", "3a", 0, 0, 0]], "relaxed_in": "r²SCAN", "before_relaxation": {"source": "a calculated one from the Alexandria database", "space_group": "R-3m", "cell": {"a": 5.143, "c": 12.523}, "sites": [["Ca", "6c", 0, 0, 0.3761], ["Ni", "9d", 0.5, 0, 0.5], ["Cu", "3a", 0, 0, 0]]}}, "values": {"formation_energy_eV_per_atom": -0.114, "energy_above_hull_meV_per_atom": 5, "cohesive_energy_eV_per_atom": 3.78, "band_gap_eV": 0.0, "states_at_fermi_level_per_eV_per_atom": 0.71, "unenhanced_sommerfeld_coefficient_mJ_per_K2_per_mol_of_atoms": 1.68, "density_g_per_cm3": 5.74, "volume_Å3_per_atom": 15.42, "magnetic_order": "none", "dimensions_of_bonding": 3, "is_polar": false, "nearest_neighbours_Å": {"Ni–Cu": 2.53, "Ca–Ni": 2.97}, "neighbours": {"Ca": "9 Ni (6 at 2.97 and 3 at 2.98 Å), 3 Cu at 2.98 Å and 4 Ca (1 at 3.07 and 3 at 3.12 Å)", "Ni": "2 Cu at 2.53 Å, 4 Ni at 2.54 Å and 6 Ca (4 at 2.97 and 2 at 2.98 Å) [icosahedron]", "Cu": "6 Ni at 2.53 Å and 6 Ca at 2.98 Å [icosahedron]"}, "lowest_mixture_of_other_formulas": [{"formula": "CaNi2", "space_group": "Fd-3m", "share_of_atoms": 0.75, "formation_energy_eV_per_atom": -0.121, "structure_is_from": "the Materials Project"}, {"formula": "CaCu5", "space_group": "P6/mmm", "share_of_atoms": 0.125, "formation_energy_eV_per_atom": -0.115, "structure_is_from": "the Materials Project"}, {"formula": "CaCu", "space_group": "P2_1/m", "share_of_atoms": 0.125, "formation_energy_eV_per_atom": -0.108, "structure_is_from": "the Materials Project"}], "energy_above_that_mixture_meV_per_atom": 5}, "notes_on_the_results": {"notes": ["The relaxed crystal is itself among the listed phases, one from Alexandria.", "No lower state came from starting with parallel or opposed spins."]}, "run_times": {"relaxation_and_ground_state": ["The learned potential PET-OMat, first guess at the structure, which DFT may not use (6 atoms): 12 s on 4 vCPUs (AMD EPYC).", "r²SCAN single point, 11 runs: from 4 s (6 atoms, 7×7×7 k-mesh, light settings) to 29 s (12 atoms, 242 k-points, spin-polarised, light settings) on 4 vCPUs (AMD EPYC), summing to 1.9 min.", "r²SCAN single point, 3 runs (12 atoms, spin-polarised, light settings): from 15 s (242 k-points) to 20 s (256 k-points) on 16 vCPUs (AMD EPYC), summing to 55 s.", "r²SCAN relaxation (6 atoms, 432 k-points, 5 steps): 13 s on 4 vCPUs (AMD EPYC).", "r²SCAN single point with band energies (6 atoms, 8×8×8 k-mesh, bands at 247 k-points): 16 s on 4 vCPUs (AMD EPYC).", "Together these used 25 vCPU-minutes."]}}